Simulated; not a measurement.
{"material": "amorphous Ge₂₈Si₁₇Te₂₉Se₂₆", "nominal_atomic_percent": {"Ge": 28.0, "Se": 26.0, "Si": 17.0, "Te": 29.0}, "how_its_cells_were_made": "A learned potential (a NEP) cooled 6 melts of about 100 atoms (starting temperature 1200 K) at 0.7 K/ps, under 0.3 GPa, and another, PET-MAD, annealed them. VASP, in r²SCAN+rVV10 without spin, then relaxed each glass's atoms and volume at 0 K. The melts were cooled under a load, which was chosen to bring six trial glasses near their measured densities. So fast a quench leaves more disorder than a real glass has, and the composition may really crystallise or unmix.", "cell": "Number 5 of 6. One cell's values scatter about the glass's.", "atoms_in_the_cell": {"Ge": 28, "Se": 26, "Si": 17, "Te": 29}, "structure": {"method": "A learned potential's quench, last relaxed in r²SCAN+rVV10 by our DFT code.", "cubic_cell_side_angstrom": 14.582, "positions_angstrom": {"Ge": [[14.13, 3.96, 0.68], [5.98, 0.79, 3.03], [14.12, 13.12, 10.46], [5.0, 3.95, 14.06], [4.86, 0.37, 11.1], [13.71, 4.61, 6.03], [6.03, 12.13, 6.73], [3.43, 11.84, 6.19], [10.84, 6.75, 3.64], [2.4, 3.39, 7.31], [7.4, 2.92, 2.92], [1.83, 13.56, 5.28], [4.79, 3.21, 8.21], [10.32, 11.82, 9.3], [7.77, 12.41, 3.07], [9.31, 10.7, 4.22], [3.75, 4.73, 3.06], [3.21, 13.1, 10.96], [1.31, 1.44, 5.95], [5.88, 3.85, 6.07], [8.1, 4.96, 10.18], [12.84, 13.86, 8.41], [13.0, 11.95, 6.91], [11.9, 12.04, 11.32], [9.48, 2.76, 1.69], [4.74, 7.42, 10.16], [8.4, 13.93, 1.24], [12.95, 0.83, 4.26]], "Se": [[2.09, 5.46, 11.56], [6.11, 9.36, 1.5], [13.73, 7.03, 10.53], [13.38, 4.13, 12.89], [9.79, 2.98, 5.95], [6.08, 8.3, 8.29], [6.93, 8.26, 11.8], [8.18, 5.68, 7.88], [0.39, 2.27, 3.92], [9.78, 8.34, 9.77], [2.56, 4.36, 0.22], [0.23, 7.3, 14.26], [12.41, 9.97, 12.45], [8.2, 6.24, 4.63], [9.29, 8.76, 2.54], [2.56, 10.18, 4.63], [2.78, 7.44, 2.34], [3.93, 7.77, 13.63], [2.69, 13.69, 3.02], [0.78, 6.16, 4.98], [10.24, 0.57, 2.2], [8.64, 2.74, 13.99], [0.35, 4.1, 8.55], [2.71, 10.83, 0.93], [8.84, 10.53, 13.72], [10.98, 10.68, 7.21]], "Si": [[2.53, 5.6, 6.27], [11.29, 9.42, 1.57], [3.96, 8.93, 1.01], [8.04, 4.06, 4.91], [2.17, 11.45, 8.2], [14.57, 5.96, 12.42], [0.97, 0.94, 12.75], [10.75, 9.25, 13.85], [7.27, 0.94, 14.32], [8.86, 7.0, 11.39], [7.62, 9.12, 9.74], [0.99, 6.02, 9.66], [3.44, 11.5, 2.99], [10.2, 4.75, 7.37], [9.81, 12.44, 14.56], [2.34, 6.61, 0.23], [5.79, 11.07, 3.04]], "Te": [[5.66, 0.81, 8.6], [10.71, 13.9, 12.76], [10.22, 6.76, 13.46], [10.28, 14.31, 8.48], [11.33, 4.04, 9.5], [6.66, 9.94, 5.18], [4.86, 1.36, 0.42], [11.62, 11.92, 1.68], [3.01, 2.16, 11.64], [6.16, 4.99, 1.78], [2.54, 7.33, 8.18], [13.97, 12.71, 4.48], [13.38, 1.36, 6.94], [14.55, 10.22, 8.08], [11.53, 4.3, 2.02], [11.82, 6.53, 6.54], [0.37, 1.35, 0.56], [1.97, 13.93, 8.8], [5.45, 4.66, 10.38], [7.7, 11.59, 9.44], [3.4, 10.6, 10.26], [9.15, 2.6, 10.35], [7.24, 14.36, 12.07], [4.81, 6.19, 5.3], [7.44, 13.89, 5.22], [13.7, 1.11, 11.09], [13.09, 8.35, 2.87], [1.66, 13.12, 13.01], [4.29, 2.27, 4.59]]}}, "density": {"method": "The volume that VASP's r²SCAN+rVV10 gave after the learned potential's quench.", "known_error": "It was about 4% under the measured density in 32 chalcogenide glasses and films.", "g_per_cm3": 4.43}, "thermal_conductivity": {"method": "Calculated by the harmonic theory of Allen and Feldman, in r²SCAN+rVV10 without spin, by our plane-wave PAW DFT code. That relaxed the cell's atoms again at its volume, to 0.003 eV/Å, and found its force constants by perturbation theory, at 300 eV and Γ. They were interpolated to 4×4×4 wavevectors. The long-ranged forces of the Born charges are left out in this cell, where the filled and empty levels at that k-point, which may be a defect's, lie within 0.5 eV, and the levels there are smeared by 0.05 eV. A mode's diffusivity sums its couplings to the others by the heat flux, and we gave that sum's delta function a Gaussian's standard deviation of 0.4 meV, which is four spacings of the lower half of the modes. The modes have Bose–Einstein statistics, and the structure is frozen at every temperature. Anharmonicity, the long free paths of sound waves, any electrons' heat and a film's interfaces are left out.", "known_error": "It usually reads low, and it failed its check on changes. For about 35 chalcogenide glasses and films at room temperature, it gave a median of about 0.75 of the measured value, and 0.6 to 1.15 for eight in ten. Most bulk selenides read about 0.7, as did Ge₂Sb₂Te₅, the best-measured film, while one laboratory's films and two Te-rich glasses mostly read high. It followed the changes among bulk Ge–Ga–Se glasses, but among like tellurides it did worse than assuming none. Other temperatures are unchecked, and many such glasses soften or crystallise below 600 K.", "at_300_k_w_per_m_k": 0.134, "along_x_y_and_z_at_300_k_w_per_m_k": [0.128, 0.124, 0.15], "by_temperature_w_per_m_k": {"100 K": 0.123, "150 K": 0.129, "200 K": 0.132, "250 K": 0.133, "300 K": 0.134, "400 K": 0.135, "500 K": 0.135, "600 K": 0.135}}, "run_times": ["r²SCAN+rVV10 relaxation, perturbation theory and Allen–Feldman sums in our DFT code (100 atoms): 984 s on 16 vCPUs (AMD EPYC)."]}